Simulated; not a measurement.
{"formula": "La2CoIr4P3", "space_group": "P-4m2", "property": "relaxed structure and formation energy", "method": {"name": "r²SCAN", "program": "our DFT code", "known_error": "On magnetic metals in our tests, it missed measured formation enthalpies by 0.08 eV per atom and volumes by 2% on average. Its competing phases and elements may have used any of our builds. Put on one zero, their energies agreed within 0.13 meV per atom in nine of ten, but about one magnetic run in fifty ended in another state."}, "notes": ["A learned potential took the relaxation's first steps, and DFT finished it. No distortion of lower symmetry was looked for, except any that an order of spins or orbitals brings, so the crystal may be unstable against one.", "The values with spin–orbit coupling rest on a further run, with no atom moved and the spins started along c. All the others leave it out. In our tests on six compounds, our DFT code and VASP differed by 0.01 eV per atom on average in the coupling's effect on the formation energy.", "The hull is built from a list of measured and predicted phases of these elements, in the same method. Most of those were relaxed by a learned potential and then loosely by DFT, which in a few left the potential's cell as it was.", "In our tests the cohesive energies of 22 transition metals missed by 0.4 eV per atom on average, and a compound carries its elements' errors in proportion.", "The states at the Fermi level are averaged over about 0.1 eV.", "A label such as Ir1 counts that element's sites, in the structure's order.", "Our list of phases has no other structure of this formula, so none was compared.", "r²SCAN puts the magnetic metals Cr, Fe and Co too low in energy beside many of their compounds, so one that has been made can seem unstable, most of all where that element is among its competing phases. In our tests, the formation energies of CoSb, Co₂P, Zr₂Co, HfCo₂, FeGe, FeSi and Cr₃Si lay about 0.1 to 0.2 eV per atom above measured ones, but those of Pt's alloys with Cr or Fe (CrPt₃, FePt, FePt₃ and Fe₃Pt) lay about as far below.", "r²SCAN can give a metal moments that are too large, or that the real one lacks, and can choose the wrong order."], "caution": "Some of these results are doubtful; see the notes after them.", "values": {"formation_energy_eV_per_atom": -0.958, "energy_above_hull_meV_per_atom": 65, "cohesive_energy_eV_per_atom": 6.08, "band_gap_eV": 0.0, "states_at_fermi_level_per_eV_per_atom": 0.44, "unenhanced_sommerfeld_coefficient_mJ_per_K2_per_mol_of_atoms": 1.03, "density_g_per_cm3": 11.72, "volume_Å3_per_atom": 16.98, "magnetic_order": "ferromagnetic", "kind_of_order_is_decided_in_this_method": false, "net_moment_μB_per_formula_unit": 2.51, "formation_energy_with_spin_orbit_eV_per_atom": -0.945, "band_gap_with_spin_orbit_eV": 0.0, "states_at_fermi_level_with_spin_orbit_per_eV_per_atom": 0.44, "dimensions_of_bonding": 3, "is_polar": false, "nearest_neighbours_Å": {"Ir–P": 2.36, "Co–Ir": 2.42, "La–P": 3.15}, "neighbours": {"La": "6 P (4 at 3.15 and 2 at 3.20 Å), 8 Ir (4 at 3.16 and 4 at 3.27 Å) and 2 Co at 3.20 Å [LaP₆ trigonal prism; 1 more P at 3.88 Å]", "Co": "4 Ir at 2.42 Å, 4 P at 2.92 Å and 4 La at 3.20 Å", "Ir1 and Ir2": "4 P at 2.47 Å, 4 Ir at 2.92 Å and 4 La at 3.27 Å [IrP₄ tetrahedron, angles 107 to 114°]", "Ir3": "3 P (1 at 2.36 and 2 at 2.42 Å), 2 Co at 2.42 Å and 4 La at 3.16 Å", "P1": "4 Ir at 2.42 Å, 4 Co at 2.92 Å and 4 La at 3.20 Å", "P2": "5 Ir (1 at 2.36 and 4 at 2.47 Å) and 4 La at 3.15 Å"}, "lowest_mixture_of_other_formulas": [{"formula": "La4Ir8P7", "space_group": "P2_1/m", "share_of_atoms": 0.633, "formation_energy_eV_per_atom": -1.154, "structure_is_by_analogy": true}, {"formula": "LaIr2P", "space_group": "P6_222", "share_of_atoms": 0.267, "formation_energy_eV_per_atom": -1.095, "structure_is_from": "our own calculations"}, {"formula": "Co", "share_of_atoms": 0.1}], "energy_above_that_mixture_meV_per_atom": 65}, "structure": {"cell": {"a": 4.135, "c": 9.929}, "sites": [["La", "2g", 0, 0.5, 0.2455], ["Co", "1a", 0, 0, 0], ["Ir", "1c", 0.5, 0.5, 0.5], ["Ir", "1d", 0, 0, 0.5], ["Ir", "2g", 0, 0.5, 0.8739], ["P", "1b", 0.5, 0.5, 0], ["P", "2g", 0, 0.5, 0.6362]], "relaxed_in": "r²SCAN", "before_relaxation": {"source": "a calculated one from the Alexandria database", "space_group": "P-4m2", "cell": {"a": 4.154, "c": 9.916}, "sites": [["La", "2g", 0, 0.5, 0.2435], ["Co", "1a", 0, 0, 0], ["Ir", "1c", 0.5, 0.5, 0.5], ["Ir", "1d", 0, 0, 0.5], ["Ir", "2g", 0, 0.5, 0.8753], ["P", "1b", 0.5, 0.5, 0], ["P", "2g", 0, 0.5, 0.6374]]}}, "notes_on_the_results": {"notes": ["Through its 6 P, La shares faces with 2 La, edges with 2 La, 2 Co and 9 Ir, and corners with 8 La (La–P–La 126 to 136°), 4 Co and 10 Ir. Through its 4 P, Co shares edges with 4 La, 4 Co and 4 Ir, and corners with 8 La, 4 Co (Co–P–Co 180°) and 8 Ir. Through their 4 P, Ir1 and Ir2 each share edges with 4 La and 4 Ir, and corners with 8 La and 8 Ir (Ir–P–Ir 114 to 123°). Through its 3 P, Ir3 shares edges with 5 La and 2 Co, and corners with 2 La, 4 Co and 10 Ir (Ir–P–Ir 106 to 123°).", "The formation energy is relative to double hcp La, ferromagnetic fcc Co (lower in r²SCAN than its usual form), fcc Ir and black P (measured enthalpies usually start from red P or else from white P, which lies higher).", "The magnetic order is undecided, since the lowest states are too close to rank with confidence."]}, "run_times": {"relaxation_and_ground_state": ["The learned potential PET-OMat, first guess at the structure, which DFT may not use (10 atoms): 7 s on 4 vCPUs (Intel Xeon).", "Our DFT code, r²SCAN single point, 4 runs (10 atoms): from 9 s (256 k-points, light settings) to 28 s (392 k-points, spin-polarised, light settings) on 4 vCPUs (Intel Xeon), summing to 69 s.", "Our DFT code, r²SCAN single point, 9 runs (spin-polarised): from 18 s (10 atoms, 576 k-points) to 4.0 min (40 atoms, 98 k-points, light settings) on 16 vCPUs, summing to 9.0 min.", "Our DFT code, r²SCAN relaxation (10 atoms, 256 k-points, spin-polarised, 5 steps): 20 s on 16 vCPUs (Intel Xeon).", "Our DFT code, r²SCAN single point with band energies (10 atoms, 576 k-points, bands at 144 k-points, spin-polarised): 32 s on 16 vCPUs (AMD EPYC).", "Our DFT code, r²SCAN single point with density of states (10 atoms, 147 k-points, 1,176-point k-mesh for the density of states, spin-polarised): 20 s on 16 vCPUs (AMD EPYC).", "Our DFT code, r²SCAN+SOC single point with density of states (10 atoms, 147 k-points, 1,176-point k-mesh for the density of states): 51 s on 16 vCPUs (Intel Xeon).", "Together these used 3.0 vCPU-hours."]}}